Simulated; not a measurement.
{"series": "Loss of O from WOₙ as an atom, in the gas", "what_changes": "the number of ligands, n", "about": "These values are gathered from the members' own records, and the series may have further members that aren't given here. A pair of members is compared in the methods that have both. The methods disagree on it if two put it in opposite orders, each by more than any stated margin, and it's otherwise too close to tell if one is within that margin. Signs are counted likewise. A percentage is null where the mean size is within the margin. Agreement between methods doesn't show that they're right.", "quantities": [{"quantity": "the reaction's enthalpy at 298 K, in kJ/mol", "methods_and_checks": ["Single points, in Gaussian bases, on PBE0-D3(BJ) structures, with shared vibrational and spin–orbit terms. CCSD(T) is in a triple-zeta basis, with MP2's correction to quadruple zeta. A member may never have been made. The check that follows covers only the members that are marked as within it. On 30 measured transition metals' bond enthalpies (nearly all to F, Cl or methyl, and none of them to Zr or Hf), ωB97M-V is off by a mean of 18 kJ/mol (4.8%), and passes the marks that were set beforehand."], "members": [{"member": "WO3", "note": "In ωB97M-V, WO2 is a mixture of spins (⟨S²⟩ is 0.44, against 0.00 for a pure singlet), and its energy isn't corrected for that.", "ωB97M-V": 574.9, "PBE0-D3(BJ)": 583.5, "r²SCAN-D4": 611.2, "ωB97M(2)": 594.5, "CCSD(T)": 577.4}, {"member": "WO2", "note": "ωB97M-V's reaction energy is 27 kJ/mol below CCSD(T)'s 664 (both electronic), so the main value is unsure. In ωB97M-V, WO2 is a mixture of spins (⟨S²⟩ is 0.44, against 0.00 for a pure singlet), and its energy isn't corrected for that. WO has a degenerate ground state, whose spin–orbit lowering (about 14 kJ/mol to first order) is treated only roughly, and may be missed in part or wholly. Every method shares that error. The methods disagree on the spin of WO: the broken-symmetry singlet (a mixture of spins, with ⟨S²⟩ = 1.00 in ωB97M-V) is lower in r²SCAN-D4. Every value is for the triplet.", "ωB97M-V": 632.4, "PBE0-D3(BJ)": 651.3, "r²SCAN-D4": 706.6, "ωB97M(2)": 666.6, "CCSD(T)": 659.2}, {"member": "WO", "note": "WO has a degenerate ground state, whose spin–orbit lowering (about 14 kJ/mol to first order) is treated only roughly, and may be missed in part or wholly. Every method shares that error. The methods disagree on the spin of WO: the broken-symmetry singlet (a mixture of spins, with ⟨S²⟩ = 1.00 in ωB97M-V) is lower in r²SCAN-D4. Every value is for the triplet. In ωB97M-V the quintet of W is only 12 kJ/mol higher, which is too little to be sure of its spin.", "ωB97M-V": 690.9, "PBE0-D3(BJ)": 644.5, "r²SCAN-D4": 655.5, "ωB97M(2)": 725.5, "CCSD(T)": 708.9}], "agreement": {"margin": 4.0, "all methods": {"on_each_member's_sign": {"agree": 3, "disagree": 0}, "on_each_pair's_order": {"agree": 2, "disagree": 1}}, "PBE0-D3(BJ) against ωB97M-V": {"on_each_member's_sign": {"agree": 3, "disagree": 0}, "on_each_pair's_order": {"agree": 2, "disagree": 1}, "mean_difference": -6.3, "mean_absolute_difference_as_percent_of_the_mean_size": 3.9, "mean_absolute_difference_in_changes_between_members_as_percent_of_their_mean_size": 56.3}, "r²SCAN-D4 against ωB97M-V": {"on_each_member's_sign": {"agree": 3, "disagree": 0}, "on_each_pair's_order": {"agree": 2, "disagree": 1}, "mean_difference": 25.0, "mean_absolute_difference_as_percent_of_the_mean_size": 7.7, "mean_absolute_difference_in_changes_between_members_as_percent_of_their_mean_size": 94.5}, "ωB97M(2) against ωB97M-V": {"on_each_member's_sign": {"agree": 3, "disagree": 0}, "on_each_pair's_order": {"agree": 3, "disagree": 0}, "mean_difference": 29.5, "mean_absolute_difference_as_percent_of_the_mean_size": 4.7, "mean_absolute_difference_in_changes_between_members_as_percent_of_their_mean_size": 12.9}, "CCSD(T) against ωB97M-V": {"on_each_member's_sign": {"agree": 3, "disagree": 0}, "on_each_pair's_order": {"agree": 3, "disagree": 0}, "mean_difference": 15.8, "mean_absolute_difference_as_percent_of_the_mean_size": 2.5, "mean_absolute_difference_in_changes_between_members_as_percent_of_their_mean_size": 20.9}}}, {"quantity": "the length of the bond that breaks, in Å", "methods_and_checks": ["Relaxed in PBE0-D3(BJ), in the DFT code. On 33 measured gas-phase bond lengths, PBE0-D3(BJ) is off by a mean of 0.009 Å (0.5%), and passes the marks that were set beforehand."], "members": [{"member": "WO3", "PBE0-D3(BJ)": 1.71}, {"member": "WO2", "PBE0-D3(BJ)": 1.678}, {"member": "WO", "PBE0-D3(BJ)": 1.643}]}]}